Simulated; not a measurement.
{"formula": "Hf4NbIr3", "space_group": "I4/mmm", "property": "electric field gradients and quadrupole couplings", "method": {"name": "r²SCAN", "program": "dft", "known_error": "These runs use's own PAW data, which differ from the ground state's."}, "notes": ["The gradients are for atoms at rest. Vzz is the tensor's principal value of largest size. A coupling is the size of eQVzz/h, for the isotope's tabulated quadrupole moment Q (Stone, IAEA, INDC(NDS)-0833, 2021). A site's number counts its element's sites in the structure's order.", "Spin–orbit coupling is left out, which can move the gradients at and beside Hf and Ir. In our tests it moved some heavy elements' by next to nothing, and Bi's in Bi₂Se₃ by over half."], "caution": "Some of these results are doubtful; see the notes after them.", "structure": {"cell": {"a": 4.668, "c": 12.96}, "sites": [["Hf", "8g", 0, 0.5, 0.1253], ["Nb", "2a", 0, 0, 0], ["Ir", "2b", 0, 0, 0.5], ["Ir", "4e", 0, 0, 0.2522]], "relaxed_in": "r²SCAN", "starting_structure": "a calculated one from the Alexandria database"}, "values": {"sites": {"Hf": {"Vzz_1e21_V_per_m2": -6.49, "asymmetry": 0.35, "isotope": "177Hf", "quadrupole_coupling_size_MHz": 529, "highest_NQR_line_MHz": 112}, "Nb": {"Vzz_1e21_V_per_m2": 1.99, "asymmetry": 0.0, "isotope": "93Nb", "quadrupole_coupling_size_MHz": 15.4, "highest_NQR_line_MHz": 2.56}, "Ir1": {"Vzz_1e21_V_per_m2": 22.6, "asymmetry": 0.0, "Vzz_axis": "along c", "isotope": "191Ir", "quadrupole_coupling_size_MHz": 447, "highest_NQR_line_MHz": 223}, "Ir2": {"Vzz_1e21_V_per_m2": -17.8, "asymmetry": 0.0, "Vzz_axis": "along c", "isotope": "191Ir", "quadrupole_coupling_size_MHz": 352, "highest_NQR_line_MHz": 176}}}, "ground_state": {"method": "r²SCAN", "program": "dft", "energy_above_hull_meV_per_atom": 40, "magnetic_order": "none"}, "notes_on_the_results": {"notes": ["By Löwdin's projections in the DFT code, Ir1's d orbitals hold 7.86 electrons, and dxy + dx²−y² − (dxz + dyz)/2 − dz² is +0.03, with z along the axis of Vzz; Ir2's d orbitals hold 8.02 electrons, and dxy + dx²−y² − (dxz + dyz)/2 − dz² is +0.04, with z along the axis of Vzz. These counts move charge from anions to cations, so they compare only between sites with like neighbours, and to about 0.03 electron. A positive imbalance makes Vzz more positive, but uneven p orbitals, which aren't counted, often outweigh it.", "The gradient at Ir1 and Ir2 is less sure than the known error says.", "At Hf and Nb, a coarser mesh of k-points may change the gradient by up to a quarter, or by 0.04 × 10²¹ V/m² where it is small."]}, "run_times": {"this_property": ["r²SCAN single point with electric field gradients (8 atoms, 3,087 k-points): 97 s on 4 vCPUs (Intel Xeon).", "r²SCAN single point with electric field gradients on a coarser k-mesh as a check (8 atoms, 1,600 k-points): 85 s on 4 vCPUs (Intel Xeon).", "r²SCAN single point (8 atoms, 800 k-points): 29 s on 4 vCPUs (AMD EPYC).", "Together these used 14 vCPU-minutes."]}}